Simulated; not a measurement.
{"film": "amorphous In–Ga–Zn oxide (In:Ga:Zn = 1:2:1)", "defect": "an added water molecule", "series": "Water molecules in amorphous In–Ga–Zn oxide (In:Ga:Zn = 1:2:1), from site to site", "method": "Plane-wave PAW DFT in our DFT code, at the one k-point (¼, ¼, ¼) and at the film's own fixed lattice. r²SCAN found the structures, with the middle of a smooth cutoff at 330 eV in the searches and then at 540 eV. HSE06, DD-PBE0 and HISS are single points at those structures, at 510 eV. DD-PBE0 has 1/ε∞ = 0.287 of exact exchange, by the film's calculated ε∞, and HISS is a double range-separated hybrid. An even number of electrons was relaxed without spin, and then tested for a lower magnetic state in r²SCAN, but not in the hybrids. \"HSE06, relaxed\" is no single point, but has each structure converged again in HSE06. At each charge DFT relaxed starting structures about the site. Where a first round of those gave a form of the wanted sort, with an even number of electrons, a learned potential proposed more. The lowest form of that sort was taken, which needn't be the lowest in the cell. Where hops were searched, it then settled, step by step, into any lower minimum that it reaches with its charge kept, either over less than 0.2 eV or, if that minimum is no hop away, by a way no higher than its lowest hop. The film wasn't annealed about it. Only the neutral molecule was searched, whole or split into two hydroxyls. For those, each H in turn was also tried on every O within 6 Å of the chosen one, so they needn't be neighbours. The first starts lay within about 3.5 Å of the chosen O, and were followed wherever they relaxed to. No dispersion correction was added, which would lower a molecule's energy in the film. Its turning and rattling are treated as harmonic vibrations, which is crude in a wide void. A formation energy counts from the free molecule at rest. The edges are from a 2×2×2 mesh through Γ. Electrons that spread over more than a quarter of the atoms are the band's, and give no value. Atoms' charges and spins, lengths and harmonic wavenumbers are r²SCAN's, the last with all but the defect's own atoms held. A free energy adds the ideal gases, those atoms' modes and an O₂'s spin states, less the chosen O's three modes for each O of the film that those atoms include or replace, and no other change in the film's vibrations or edges. To see whether the glass itself had relaxed, each of r²SCAN's forms was undone and relaxed, which can miss a gain. A form one hop away wasn't, and may include one. It's the end of a hop that was recorded, and others may end lower. In, Ga and Zn count as bonded to O, F or N within 2.65, 2.35 and 2.5 Å, and to Cl within 0.35 more. Two anions are bonded within 2.1 Å, or 2.3 with Cl. A metal's count of O leaves out an added O₂. Its bond to O is broken or made if it passes that length by 0.15 Å on both sides. Coordinates are in Å from the middle of the defect's anions, or from the O that has most of a lone hole, as are a form's distances to the chosen site and to other forms. The film's change leaves out any atom that is added or taken out, with its bonds.", "film's_making": "The film is modelled by 8 cubic, periodic and stoichiometric cells of 171 atoms, with no surface and no hydrogen of their own. A learned potential cooled each from a melt, at 10 K/ps from 1,900 to 700 K, at no pressure. r²SCAN relaxed the cells to zero pressure, though a cube keeps a shear stress of about 1 GPa, and aged them: it put a vacancy (neutral, and +2) or a proton at each O, or a hydride beside each metal atom, relaxed, undid that and relaxed again, and kept any form that was over 0.04 eV lower with no O–O or metal–metal bond. A wider search can still find lower ones. A sputtered or ALD film isn't made so, and its structure may differ.", "known_errors": "At 30 sites of ten such defects in three compositions, r²SCAN's search was repeated with up to twice the starts and other random shakes. Of their 55 forms, 51 kept their energy within 0.05 eV. The other four differed by 0.3 to 0.5 eV (20 to 35% of r²SCAN's mean gap), two each way, so a search can miss a lower form. In cells four times as large, relaxed again in r²SCAN at the lower cutoff and with no new search, 55 formation energies moved by 0.13 eV, and 39 levels by 0.12 (root mean squares; both about 9% of that gap). Those of charged added O, of two holes and of two trapped electrons moved by up to 0.5. At the same structures, 16 r²SCAN levels differed in VASP by 0.04 eV, and 47 formation energies by 0.08 (root mean squares; 3 and 6% of that gap).", "lab_check": "No energy or level of this defect in an amorphous film was compared with a measurement, so those and their trends with composition are unchecked. In crystals, the enthalpies of making Zn(OH)₂, GaOOH and In(OH)₃ from their metals' oxides and water vapour were compared with measured ones, at 298 K and with r²SCAN's harmonic modes. HSE06's were 20% off (0.14 eV for each H₂O; a root mean square), within our bar of 0.2 eV, DD-PBE0's 19%, HISS's 18% and r²SCAN's 6%. HSE06's changes between metals were off by 97% of the measured changes (0.2 eV), which misses our bar of 50%, mostly as it binds GaOOH's water too weakly. The other hybrids' were about as far off, and r²SCAN's by 25%.", "cell": {"atoms": "In18 Ga36 Zn18 O99", "side_Å": 13.02, "film's_density_g/cm³": 5.66}, "site": "cell 6, site 122, an O that was chosen beside its cell's widest void", "cell's_gap_eV": {"r²SCAN": 1.63, "HSE06": 2.75, "DD-PBE0": 3.81, "HISS": 3.72, "HSE06, relaxed": 2.82}, "charges": [{"charge": "0", "starting_structures": "176", "it_is": "two hydroxyls", "its_anions": [{"atom": "O", "its_metals_(and_how_many_O_each_has)": "Ga at 1.88 Å (4 O), Ga at 1.90 Å (5 O)", "Bader_charge_e": -1.32}, {"atom": "O", "its_metals_(and_how_many_O_each_has)": "Ga at 1.98 Å (5 O), Ga at 2.00 Å (5 O)", "Bader_charge_e": -1.26}], "hydrogen": [{"nearest_O_Å": 0.968, "next_O_Å": 2.13, "between_those_O_Å": 2.69, "nearest_O's_metals": "Ga at 1.98 Å (5 O), Ga at 2.00 Å (5 O)", "other_H_Å": 5.216, "Bader_charge_e": 0.6}, {"nearest_O_Å": 1.005, "next_O_Å": 1.65, "between_those_O_Å": 2.58, "nearest_O's_metals": "Ga at 1.88 Å (4 O), Ga at 1.90 Å (5 O)", "other_H_Å": 5.216, "Bader_charge_e": 0.63}], "from_the_chosen_site_Å": 2.9, "film's_change": {"furthest_move": "O by 0.45 Å", "bonds_broken": "1 Ga–O"}, "its_own_atoms'_wavenumbers_cm⁻¹": [3717, 2937, 1177, 920, 843, 700, 590, 453, 446, 370, 288, 270], "formation_energy_eV": {"r²SCAN": -1.45, "HSE06": -1.11, "DD-PBE0": -1.14, "HISS": -1.21, "HSE06, relaxed": -1.11}, "to_add_for_a_free_energy_eV": {"against": "0.01 bar of H₂O", "100 °C": 0.87}, "lowest_form_of_the_other_sort": {"it_is": "a whole molecule", "its_anions": [{"atom": "O", "its_metals_(and_how_many_O_each_has)": "In at 2.33 Å (6 O)", "Bader_charge_e": -1.25}], "hydrogen": [{"nearest_O_Å": 0.974, "next_O_Å": 2.13, "between_those_O_Å": 3.09, "nearest_O's_metals": "In at 2.33 Å (6 O)", "other_H_Å": 1.549, "Bader_charge_e": 0.62}, {"nearest_O_Å": 0.987, "next_O_Å": 1.81, "between_those_O_Å": 2.77, "nearest_O's_metals": "In at 2.33 Å (6 O)", "other_H_Å": 1.549, "Bader_charge_e": 0.63}], "from_the_chosen_site_Å": 2.94, "film's_change": {"furthest_move": "O by 0.34 Å"}, "its_own_atoms'_wavenumbers_cm⁻¹": [3589, 3309, 1660, 815, 646, 501, 268, 245, 170], "formation_energy_eV": {"r²SCAN": -0.88, "HSE06": -0.55, "DD-PBE0": -0.57, "HISS": -0.61, "HSE06, relaxed": -0.55}, "to_add_for_a_free_energy_eV": {"against": "0.01 bar of H₂O", "100 °C": 0.83}}}], "two_hydroxyls_over_the_whole_molecule_eV": {"r²SCAN": -0.57, "HSE06": -0.56, "DD-PBE0": -0.58, "HISS": -0.6, "HSE06, relaxed": -0.56}, "note_on_the_runs": "A run of rough relaxations has up to four, with the time of all and the steps of the longest.", "run_times": ["rough r²SCAN relaxations of a search, in our DFT code, 47 runs (171 to 174 atoms): 92 to 3,570 s each on 4 vCPUs (AMD EPYC, Intel Xeon).", "relaxations with a learned potential, and not DFT (174 atoms): 7 s on one shared H100.", "r²SCAN relaxation and single point, in our DFT code, 3 runs (171 to 174 atoms): 169 to 286 s each on 8 vCPUs (AMD EPYC).", "single points in HSE06, DD-PBE0, HISS, with the search for lower states, in our DFT code, 2 runs (174 atoms): 44 to 50 s each on one H100.", "HSE06 relaxation and single point, in our DFT code, 2 runs (174 atoms): 24 to 27 s each on one H100.", "r²SCAN force constants by finite differences, in our DFT code, 3 runs (171 to 174 atoms): 397 to 770 s each on 8 vCPUs (AMD EPYC, Intel Xeon).", "the molecule H₂O in each method, with its modes, in our DFT code (3 atoms): 421 s on 8 vCPUs (Intel Xeon).", "rough r²SCAN relaxations of a search, in our DFT code (171 atoms): 49 s on 8 vCPUs (AMD EPYC).", "single points in HSE06, DD-PBE0, HISS, with the search for lower states, in our DFT code (171 atoms): 40 s on one H200.", "HSE06 relaxation and single point, in our DFT code (171 atoms): 26 s on one H200.", "single points in r²SCAN, HSE06, DD-PBE0, HISS, with the search for lower states, in our DFT code (171 atoms): 139 s on one H200.", "single points in HSE06, with the search for lower states, in our DFT code (171 atoms): 38 s on one H200."]}